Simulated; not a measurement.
{"series": "Core levels of the products of the adsorption of HBr on α-Al₂O₃(1-102)", "what_changes": "how the surface is ended", "about": "These values are gathered from the members' own records, and the series may have further members that aren't given here. A pair of members is compared in the methods that have both. The methods disagree on it if two put it in opposite orders, each by more than any stated margin, and it's otherwise too close to tell if one is within that margin. Signs are counted likewise. A percentage is null where the mean size is within the margin. Agreement between methods doesn't show that they're right.", "quantities": [{"quantity": "Br 3d5/2 binding energy from the clean face's vacuum level, in eV", "methods_and_checks": ["Plane-wave PAW DFT in VASP 6.6.1, as the difference of total energies with and without a core hole, corrected on a surface for the hole's periodic images. Each functional takes the same structure, which r²SCAN+rVV10 in our DFT code relaxed, mostly from a learned potential's proposal. Each element's binding energies are tied to one measured line, so the functionals' agreement on their size shows little, and it's their changes between members that test them. The runs have a frozen core, and on our test molecules r²SCAN's 2p shifts of Al, Si, P and S were on average 6 to 7% larger than all-electron PySCF's, by up to 0.6 eV, and some metals' were off by as large a share or more. A small shift whose initial- and final-state parts nearly cancel can be off by a larger one. A member with unlike atoms of an element gives the sort that its note names. Unless the quantity names an element, that atom can be of another element from one member to the next, as the one that binds comes first. Outside metals each face has its own zero, its vacuum level, so a change of binding energy between faces includes that of their potentials, and spectra wouldn't show it as it stands. Members can differ in their site and coverage, and their own records have the known errors."], "members": [{"member": "bare α-Al₂O₃(1-102)", "note": "3d5/2 of Br, bonded to Al of the surface; its sort is unchecked against measurements", "r²SCAN": 73.82, "HSE06": 73.78, "PBEsol": 73.9}, {"member": "hydroxylated α-Al₂O₃(1-102), with 4.1 terminal OH and 4.1 bridging OH per nm²", "note": "3d5/2 of Br, bonded to Al of the surface; its sort is unchecked against measurements", "r²SCAN": 73.72, "HSE06": 73.7, "PBEsol": 73.73}], "agreement": {"margin": 0.1, "all methods": {"on_each_member's_sign": {"agree": 2, "disagree": 0}, "on_each_pair's_order": {"agree": 0, "disagree": 0, "too_close_to_tell": 1}}, "HSE06 against r²SCAN": {"on_each_member's_sign": {"agree": 2, "disagree": 0}, "on_each_pair's_order": {"agree": 0, "disagree": 0, "too_close_to_tell": 1}, "mean_difference": -0.03, "mean_absolute_difference_as_percent_of_the_mean_size": 0.0, "mean_absolute_difference_in_changes_between_members_as_percent_of_their_mean_size": null}, "PBEsol against r²SCAN": {"on_each_member's_sign": {"agree": 2, "disagree": 0}, "on_each_pair's_order": {"agree": 0, "disagree": 0, "too_close_to_tell": 1}, "mean_difference": 0.045, "mean_absolute_difference_as_percent_of_the_mean_size": 0.1, "mean_absolute_difference_in_changes_between_members_as_percent_of_their_mean_size": null}}}, {"quantity": "shift from free HBr's Br bonded to H, in eV", "methods_and_checks": ["Plane-wave PAW DFT in VASP 6.6.1, as the difference of total energies with and without a core hole, corrected on a surface for the hole's periodic images. Each functional takes the same structure, which r²SCAN+rVV10 in our DFT code relaxed, mostly from a learned potential's proposal. Each element's binding energies are tied to one measured line, so the functionals' agreement on their size shows little, and it's their changes between members that test them. The runs have a frozen core, and on our test molecules r²SCAN's 2p shifts of Al, Si, P and S were on average 6 to 7% larger than all-electron PySCF's, by up to 0.6 eV, and some metals' were off by as large a share or more. A small shift whose initial- and final-state parts nearly cancel can be off by a larger one. A member with unlike atoms of an element gives the sort that its note names. Unless the quantity names an element, that atom can be of another element from one member to the next, as the one that binds comes first. Outside metals each face has its own zero, its vacuum level, so a change of binding energy between faces includes that of their potentials, and spectra wouldn't show it as it stands. Members can differ in their site and coverage, and their own records have the known errors."], "members": [{"member": "bare α-Al₂O₃(1-102)", "note": "3d5/2 of Br, bonded to Al of the surface; counted from free HBr's Br bonded to H; its sort is unchecked against measurements", "r²SCAN": -3.54, "HSE06": -3.58, "PBEsol": -3.46}, {"member": "hydroxylated α-Al₂O₃(1-102), with 4.1 terminal OH and 4.1 bridging OH per nm²", "note": "3d5/2 of Br, bonded to Al of the surface; counted from free HBr's Br bonded to H; its sort is unchecked against measurements", "r²SCAN": -3.64, "HSE06": -3.66, "PBEsol": -3.63}], "agreement": {"margin": 0.1, "all methods": {"on_each_member's_sign": {"agree": 2, "disagree": 0}, "on_each_pair's_order": {"agree": 0, "disagree": 0, "too_close_to_tell": 1}}, "HSE06 against r²SCAN": {"on_each_member's_sign": {"agree": 2, "disagree": 0}, "on_each_pair's_order": {"agree": 0, "disagree": 0, "too_close_to_tell": 1}, "mean_difference": -0.03, "mean_absolute_difference_as_percent_of_the_mean_size": 0.8, "mean_absolute_difference_in_changes_between_members_as_percent_of_their_mean_size": 20.0}, "PBEsol against r²SCAN": {"on_each_member's_sign": {"agree": 2, "disagree": 0}, "on_each_pair's_order": {"agree": 0, "disagree": 0, "too_close_to_tell": 1}, "mean_difference": 0.045, "mean_absolute_difference_as_percent_of_the_mean_size": 1.3, "mean_absolute_difference_in_changes_between_members_as_percent_of_their_mean_size": 70.0}}}, {"quantity": "shift from the substrate's own line, of a surface atom that the species has changed, in eV", "methods_and_checks": ["Plane-wave PAW DFT in VASP 6.6.1, as the difference of total energies with and without a core hole, corrected on a surface for the hole's periodic images. Each functional takes the same structure, which r²SCAN+rVV10 in our DFT code relaxed, mostly from a learned potential's proposal. Each element's binding energies are tied to one measured line, so the functionals' agreement on their size shows little, and it's their changes between members that test them. The runs have a frozen core, and on our test molecules r²SCAN's 2p shifts of Al, Si, P and S were on average 6 to 7% larger than all-electron PySCF's, by up to 0.6 eV, and some metals' were off by as large a share or more. A small shift whose initial- and final-state parts nearly cancel can be off by a larger one. A member with unlike atoms of an element gives the sort that its note names. Unless the quantity names an element, that atom can be of another element from one member to the next, as the one that binds comes first. Outside metals each face has its own zero, its vacuum level, so a change of binding energy between faces includes that of their potentials, and spectra wouldn't show it as it stands. Members can differ in their site and coverage, and their own records have the known errors."], "members": [{"member": "bare α-Al₂O₃(1-102)", "note": "2p3/2 of surface Al bonded to 5 O, and to Br of the species; its sort is unchecked against measurements", "r²SCAN": 0.04, "HSE06": 0.08, "PBEsol": 0.04}, {"member": "hydroxylated α-Al₂O₃(1-102), with 4.1 terminal OH and 4.1 bridging OH per nm²", "note": "2p3/2 of surface Al bonded to 5 O, and to Br of the species; its sort is unchecked against measurements", "r²SCAN": 0.36, "HSE06": 0.38, "PBEsol": 0.34}], "agreement": {"margin": 0.1, "all methods": {"on_each_member's_sign": {"agree": 1, "disagree": 0, "too_close_to_tell": 1}, "on_each_pair's_order": {"agree": 1, "disagree": 0}}, "HSE06 against r²SCAN": {"on_each_member's_sign": {"agree": 1, "disagree": 0, "too_close_to_tell": 1}, "on_each_pair's_order": {"agree": 1, "disagree": 0}, "mean_difference": 0.03, "mean_absolute_difference_as_percent_of_the_mean_size": 15.0, "mean_absolute_difference_in_changes_between_members_as_percent_of_their_mean_size": 6.2}, "PBEsol against r²SCAN": {"on_each_member's_sign": {"agree": 1, "disagree": 0, "too_close_to_tell": 1}, "on_each_pair's_order": {"agree": 1, "disagree": 0}, "mean_difference": -0.01, "mean_absolute_difference_as_percent_of_the_mean_size": 5.0, "mean_absolute_difference_in_changes_between_members_as_percent_of_their_mean_size": 6.2}}}]}